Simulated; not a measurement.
{"formula": "Sr3Ag7Al2", "space_group": "R-3m", "property": "Bader charges", "method": {"name": "r²SCAN, with Bader's analysis of the density", "program": "our DFT code", "known_error": "In our tests on over 100 crystals, our DFT code's and VASP's mean charges of an element differed by 0.01 e in the median, and by about 0.3 e at most, in perchlorates, where our DFT code's match a calculation with all the electrons."}, "notes": ["Sites are numbered by element in the order of the structure's list, and are given only where an element's atoms differ by 0.05 e or more.", "A Bader charge is not an oxidation state: in a salt it's usually smaller, and in an alloy it also counts how the atoms share the space.", "Our own script averages the atoms' charges, and gives any maximum of the density on a bond between two like atoms of a non-metal or metalloid to those atoms.", "Electrons between the atoms, as in an electride, count as an atom's unless the density has a maximum there."], "structure": {"cell": {"a": 5.865, "c": 26.922}, "sites": [["Sr", "3a", 0, 0, 0], ["Sr", "6c", 0, 0, 0.1426], ["Ag", "3b", 0, 0, 0.5], ["Ag", "18h", 0.1657, 0.8343, 0.4112], ["Al", "6c", 0, 0, 0.3316]], "relaxed_in": "r²SCAN", "starting_structure": "a calculated one from the Alexandria database"}, "values": {"mean_charges_e": {"Sr": 1.32, "Ag": -0.82, "Al": 0.9}, "charges_of_unlike_sites_e": {"Ag1": -0.65, "Ag2": -0.85}, "mean_basin_volumes_Å3": {"Sr": 20.2, "Ag": 25.5, "Al": 13.9}}, "ground_state": {"method": "r²SCAN", "program": "our DFT code", "energy_above_hull_meV_per_atom": 74, "magnetic_order": "none"}, "run_times": {"this_property": ["Our DFT code, r²SCAN single point with Bader charges (12 atoms, 392 k-points): 39 s on 4 vCPUs (Intel Xeon)."]}}